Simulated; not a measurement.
{"formula": "ErSi", "space_group": "Pnma", "property": "orbital make-up of the electronic states", "method": {"name": "r²SCAN, with Löwdin's projections of the states", "program": "our DFT code", "known_error": "In our tests on 61 crystals, our DFT code and VASP agreed within 0.05 eV on a centre and 1 point on a share nine times in ten, but another choice of orbitals often changes a share by 10 to 60% of itself, and typically moves a centre by 0.1 eV, or by 0.3 for an early metal's d and 0.7 for a metal's p."}, "notes": ["Our DFT code projects the states on free atoms' orbitals, made orthogonal by Löwdin's method, and our own script averages over energy, so counts and shares are approximate.", "A shell's centre is the mean energy of the middle 80% of its filled states, over all its element's atoms, and its marks are the means around their 10% and 90% points. Its count includes its share of the bonds, so a formally empty shell has one too.", "Energies are from the Fermi level, and states are counted down to −17 eV. A shell may have gaps between its marks, so its centre is a mean and needn't be a level. Weight in a distant band can pull a mark far out, and the centre too.", "Densities of states are of both spins, and are converged to about 5%, except beside narrow peaks and in dips. Those at the Fermi level are averaged over about 0.1 eV, so beside a steep edge they take in its tail.", "The rest of the states lies in shells that aren't named, such as most elements' outer s, or in no orbital, as between the atoms. Most metals' empty p shells aren't projected on, so their neighbours' counts and shares take in part of that weight.", "The d shell of Er is wide enough to take in part of the neighbours' states, so its weight in the filled states and at the Fermi level can be too high.", "The remaining notes are on the crystal's structure and ground state.", "Er is calculated as trivalent, with its 4f electrons held in the core, so their moment and levels are left out. Its PAW file is pslibrary's, regenerated with an added f projector that was set by agreement with VASP."], "structure": {"cell": {"a": 7.8, "b": 3.796, "c": 5.622}, "sites": [["Er", "4c", 0.1791, 0.25, 0.115], ["Si", "4c", 0.0384, 0.25, 0.6301]], "relaxed_in": "r²SCAN", "starting_structure": "a calculated one from the Materials Project"}, "values": {"filled_shells": {"Er 5d": {"electrons_per_atom": 2.2, "centre_eV": -2.27, "lower_mark_eV": -7.1, "upper_mark_eV": -0.3}, "Si 3p": {"electrons_per_atom": 2.9, "centre_eV": -3.17, "lower_mark_eV": -6.7, "upper_mark_eV": -1.3}}, "states_at_the_fermi_level_per_eV_per_atom": 0.42, "mean_states_per_eV_per_atom_in_ranges_from_the_fermi_level": {"−1.5 to 0 eV": 0.43, "−0.3 to 0 eV": 0.43, "0 to 0.3 eV": 0.46, "0 to 1.5 eV": 0.43}, "shares_at_the_fermi_level_percent": {"Er 5d": 75, "Si 3p": 17, "the rest": 9}, "states_at_the_fermi_level_per_eV_per_atom_of_its_element": {"Er 5d": 0.63, "Si 3p": 0.14}}, "ground_state": {"method": "r²SCAN", "program": "our DFT code", "energy_above_hull_meV_per_atom": 0, "magnetic_order_without_4f_moments": "none"}, "notes_on_the_results": {"notes": ["Within 1.5 eV of the Fermi level the density of states, per eV and atom and averaged over about 0.1 eV, is highest (0.74) at −0.70 eV. It stays above half of that from −0.93 to +0.47 eV. Within 1.5 eV of the Fermi level it is lowest (0.25) at −1.30 eV."]}, "run_times": {"this_property": ["Our DFT code, r²SCAN single point with density of states (8 atoms, 315 k-points, 1,836-point k-mesh for the density of states): 16 s on 16 vCPUs (AMD EPYC)."]}}